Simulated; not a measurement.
{"formula": "Ca2HgSb", "space_group": "Amm2", "property": "plasma frequency and Fermi velocity", "method": {"name": "r²SCAN+rVV10", "program": "The DFT code and BoltzTraP2 26.3.1", "known_error": "In our tests on 28 metals, its plasma frequencies missed the measured ones by 13% in the median and were mostly too high, most of all in the magnets Fe and FeSn, at 1.7 and 2.6 times the measured."}, "notes": ["BoltzTraP2 interpolated the bands from 318 irreducible k-points. The sums over the Fermi surface are at 300 K, without spin–orbit coupling. The plasma frequency is Drude's, unscreened. All electrons are taken to have one mean free path λ, which isn't calculated. Correlations that make electrons heavier are left out."], "caution": "Some of these results are doubtful; see the notes after them.", "values": {"plasma_frequency_eV": 2.76, "rms_fermi_velocity_1e5_m_per_s": 6.06, "resistivity_times_mean_free_path_1e-16_ohm_m2": 41.9, "lowest_plasma_frequency_eV": 1.12, "highest_plasma_frequency_eV": 4.49, "resistivity_times_mean_free_path_along_best_axis_1e-16_ohm_m2": 17.0, "resistivity_times_mean_free_path_along_worst_axis_1e-16_ohm_m2": 156}, "structure": {"cell": {"a": 4.534, "b": 4.434, "c": 11.455}, "sites": [["Ca", "2a", 0, 0, 0], ["Ca", "2b", 0.5, 0, 0.2702], ["Hg", "2a", 0, 0, 0.7302], ["Sb", "2b", 0.5, 0, 0.5508]], "relaxed_in": "r²SCAN+rVV10", "starting_structure": "a calculated one from the Alexandria database"}, "ground_state": {"method": "r²SCAN+rVV10", "program": "dft", "energy_above_hull_meV_per_atom": 36, "magnetic_order": "none"}, "notes_on_the_results": {"notes": ["The plasma frequency is 4.49 eV along b, 1.17 along c and 1.12 along a, with a root mean square of 2.76. On their own k-mesh, these sums have 0.23 states per eV and atom at the Fermi level.", "The resistivity times λ is 17.0 × 10⁻¹⁶ Ω m² along b, 155 along c and 156 along a, with a harmonic mean of 41.9.", "Its free electrons move almost only along one direction. Such a metal often opens a gap by a Peierls distortion, which needs a larger cell or less symmetry than the relaxation allows."]}, "run_times": {"this_property": ["r²SCAN+rVV10 single point with band energies (4 atoms, 420 k-points, bands at 132 k-points): 12 s on 4 vCPUs (AMD EPYC).", "r²SCAN+rVV10 single point with band energies, 2 runs (4 atoms, 420 k-points): 10 s (bands at 318 k-points) and 12 s (bands at 320 k-points) on 16 vCPUs (Intel Xeon).", "BoltzTraP2, band interpolation and Boltzmann transport, 2 runs (4 atoms, 2 bands): 4 s (132 irreducible k-points) and 4 s (318 irreducible k-points) on 4 vCPUs (AMD EPYC).", "Together these used 7.2 vCPU-minutes."]}}